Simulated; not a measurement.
{"formula": "CeYAsO2", "space_group": "I4mm", "property": "refractive index and optical absorption", "method": {"name": "r²SCAN by independent particles, moved to HSE06's gap, without excitons, local fields, phonons or spin–orbit coupling", "program": "dft", "known_error": "In our tests on 54 crystals with direct gaps over 1.2 eV, it missed the refractive index measured below the gap by 3% on average, while Abbe numbers were about a quarter too high, and absorption near the edge was often only half the measured."}, "notes": ["r²SCAN misplaces the f levels of Ce, so the transitions from or to them are unreliable.", "The onsets share the error of HSE06's gap. In our three tests on gaps that end in an empty f level, HSE06 without spin–orbit coupling lay 0 to 1.1 eV above the measured optical gap."], "caution": "Some of these results are doubtful; see the notes after them.", "structure": {"cell": {"a": 3.824, "c": 12.193}, "sites": [["Ce", "2a", 0, 0, 0], ["Y", "2a", 0, 0, 0.3023], ["As", "2a", 0, 0, 0.6466], ["O", "4b", 0, 0.5, 0.3991]], "relaxed_in": "r²SCAN", "starting_structure": "a calculated one from the Alexandria database"}, "values": {"refractive_index_at_long_wavelengths": 4.36, "electronic_permittivity": 19.0, "refractive_index_at_589_nm": 1.55, "refractive_index_at_589_nm_by_polarisation": {"across c": 1.45, "along c": 1.84}, "birefringence_at_long_wavelengths": 1.323, "birefringence_at_589_nm": 0.389, "abbe_number": null, "onset_of_direct_absorption_at_1_per_μm_eV": 0.59, "onset_above_band_gap_eV": 0.01, "onset_of_direct_absorption_at_10_per_μm_eV": 0.75, "direct_absorption_at_589_nm_per_μm": 49, "efficiency_of_an_ideal_solar_cell_0.5_μm_thick_by_direct_absorption_percent": 18.2}, "ground_state": {"method": "r²SCAN", "program": "dft", "energy_above_hull_meV_per_atom": 55, "magnetic_order": "none"}, "notes_on_the_results": {"notes": ["Every transition is moved up by 0.22 eV, which makes the least direct gap 0.59 eV, as in HSE06. That is also its band gap, to within 0.02 eV.", "The transition across r²SCAN's least direct gap, at Γ, is weak: its Kane energy 2|p|²/m is 0.23 eV, as a mean over polarisations (0.34 across c and 0.00 along c). Several states lie at each end, and the Kane energy is summed over those at one end. The first transition at that point whose mean Kane energy is 1 eV or more lies 1.77 eV higher.", "Some polarisation reaches 1 per μm at 0.59 eV, and at 0.77 eV all of them do, a spread of 0.18 eV. By axis, it is first reached at 0.59 eV across c and 0.77 eV along c.", "Up to 8 eV, the mean ε₂, smoothed by 0.1 eV, has peaks of 19 at 1.0 eV, 3.2 at 3.6 eV and 9.5 at 5.4 eV.", "Light of 589 nm lies above the direct gap, so the index there is the real part of a complex one, which we haven't tested and which can change fast with the wavelength. The mean index doesn't rise from 656 nm to 486, where it is 2.38 and 1.68, so it has no Abbe number.", "Sunlight (AM1.5G) offers 63.0 mA/cm² above the band gap of 0.58 eV, of which a film 500 nm thick on a mirror, with no reflection at its front, absorbs 62.4. With only the radiative loss of a perfect absorber with that gap, a film's efficiency would be 18.2%.", "Where absorption is strong near so narrow a direct gap, a small error in that gap changes the index greatly, even at long wavelengths. So the index, the permittivity and any birefringence may be far off.", "Spin–orbit coupling, which is left out, narrows the least direct gap by 0.19 eV, and may move the onsets by as much. A solar cell's efficiency could be far from this one.", "The remaining notes are on the crystal's structure and ground state.", "In r²SCAN, a gap as narrow as this crystal's is often half the real one, or less."]}, "run_times": {"this_property": ["HSE06 single point with band energies (5 atoms, 147 k-points, bands at 5 k-points): 82 s on 16 vCPUs (Intel Xeon).", "HSE06 single point (5 atoms, 147 k-points): 38 s on 16 vCPUs (Intel Xeon).", "r²SCAN single point with independent-particle optics (5 atoms, 400 k-points, 200-point k-mesh for the optics, 61 bands, k·p interpolation between the k-points): 68 s on 4 vCPUs (Intel Xeon).", "r²SCAN single point with independent-particle optics (5 atoms, 400 k-points, 1 k-point for the optics, 24 empty bands): 45 s on 4 vCPUs (Intel Xeon).", "Together these used 40 vCPU-minutes."]}}